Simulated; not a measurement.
{"formula": "Mg3V2O8", "space_group": "Cmce", "property": "band gap's change with temperature", "method": {"name": "the non-adiabatic theory of Allen, Heine and Cardona, with r²SCAN's electrons and harmonic phonons from displaced atoms in a supercell, and a learned potential's thermal expansion", "program": "VASP 6.6.1, with our DFT code for the Born charges, the electronic permittivity and the expansion's effect on the gap; UPET 0.3.1 for the learned potentials; phonopy 4.13.0 to test the phonons; and our own scripts for the force constants, the longest polar waves, Fröhlich's estimate and the expansion", "known_error": "In our tests on tetrahedral group IV, III–V and II–VI semiconductors, 12 slopes near 300 K were typically 12% off measurement, mostly too gentle, and 15 zero-point shifts 40% off (most against the values in Miglio et al., arXiv:2011.12765), mostly too large in size, but other crystals may err far more: in LiH the method missed nearly all of the gap's measured fall from 0 to 300 K."}, "notes": ["Each shift, and each change of the cell, is from the static crystal, whose atoms are at rest. A band edge's shift is positive upward in energy. The edges' wave vectors are the ground state's, and a real or warm crystal may order its valleys otherwise. Excitons, spin–orbit coupling and the phonons' anharmonicity are left out.", "The thermal expansion is by the quasi-harmonic approximation to first order, in the learned potential PET-OMAD, on a structure that the potential relaxed and DFT didn't. Its strains are put on the cell that is given, and DFT gives their effect on the gap.", "Such potentials' expansions are typically 10 to 20% off measurement, and sometimes far more, and they often err on which axis expands more.", "The phonons were calculated in one supercell, of 104 atoms and with one wave vector for its electrons, and interpolated to a mesh of 12×12×10, with a correction for longer polar waves.", "A broadening of the levels by 20 meV leaves the polar phonons' part of the slope unsure by about 20%, and usually too steep.", "Fröhlich's binding, αħω, is what the field of the polar phonons alone would give a carrier at its band edge, and is only for comparison. Its mass is the square of the mean of √m over directions and over the edge's bands, a polar phonon's energy from the edge.", "A band edge's k is in the reciprocal vectors of the cell that is given.", "The gap at 300 K is the ground state's gap plus the shift, so it has that gap's error.", "The remaining notes are on the crystal's structure and ground state.", "In our tests on thirteen oxides of pentavalent V, the gap in r²SCAN was from 13% narrower than the measured one to 30% wider, and more often wider."], "caution": "Some of these results are doubtful; see the notes after them.", "structure": {"cell": {"a": 6.032, "b": 11.436, "c": 8.292}, "sites": [["Mg", "4a", 0, 0, 0], ["Mg", "8e", 0.25, 0.1357, 0.25], ["V", "8f", 0, 0.1203, 0.6197], ["O", "8f", 0, 0.0024, 0.2458], ["O", "8f", 0, 0.2482, 0.7262], ["O", "16g", 0.2285, 0.1176, 0.501]], "relaxed_in": "r²SCAN", "starting_structure": "a calculated one from the Materials Project"}, "values": {"slope_at_300_K_meV_per_K": -0.8, "zero_point_shift_meV": -843, "shift_at_300_K_meV": -954, "change_from_0_to_300_K_meV": -111, "band_gap_at_300_K_in_r²SCAN_eV": 2.76, "by_vibrations_at_a_fixed_lattice": {"slope_at_300_K_meV_per_K": -0.72, "zero_point_shift_meV": -821, "shift_at_300_K_meV": -919}, "by_thermal_expansion": {"slope_at_300_K_meV_per_K": -0.07, "zero_point_shift_meV": -22, "shift_at_300_K_meV": -34}, "valence_edge_at_a_fixed_lattice": {"at": "the zone-boundary point k = (0, 1, 0)", "slope_at_300_K_meV_per_K": 0.39, "zero_point_shift_meV": 359, "shift_at_300_K_meV": 416}, "conduction_edge_at_a_fixed_lattice": {"at": "a point near k = (0.17, 1, 0)", "slope_at_300_K_meV_per_K": -0.33, "zero_point_shift_meV": -462, "shift_at_300_K_meV": -503}, "frohlich_coupling": {"hole": 4.4, "electron": 6.0}, "frohlich_binding_meV": {"hole": 359, "electron": 484}, "frohlich_mass_m_e": {"hole": 4.0, "electron": 7.3}, "mean_electronic_permittivity": 3.6, "mean_static_permittivity": 8.7, "mean_polar_phonon_meV": 81, "mean_phonon_meV": 53, "rms_displacement_along_one_axis_pm": {"O": {"0 K": 5.5, "300 K": 7.9}, "Mg": {"0 K": 5.1, "300 K": 7.5}, "V": {"0 K": 3.6, "300 K": 6.1}}, "volume_change_in_a_learned_potential_percent": {"0 K": 1.22, "300 K": 1.89}, "axes_change_at_300_K_in_a_learned_potential_percent": {"a": 0.84, "b": 0.49, "c": 0.55}}, "measured": ["Measured: optical gap 3.85 eV (fundamental absorption boundary, optical absorption).", "Measured: static permittivity 9.4 (ceramic, microwave frequency)."], "ground_state": {"method": "r²SCAN", "program": "our DFT code", "energy_above_hull_meV_per_atom": 0, "band_gap_eV": 3.72, "magnetic_order": "none"}, "notes_on_the_results": {"notes": ["A second learned potential, PET-MAD, gives its own expansion, likewise of a structure that it relaxed, which moves the gap by −18 meV at 0 K and −26 meV at 300 K, with a slope of −0.048 meV/K.", "Halving that mesh moves the shifts at 0 and 300 K by 5 and 5 meV, and the slope by 0.00 meV/K.", "An electron couples so strongly that it may well trap itself, which this theory leaves out.", "The conduction edge's shift was taken 0.09 Å⁻¹ from it, at the nearest point that the sums' meshes hold, which makes it less sure.", "In VASP's runs for the vibrations, the gap between the wave vectors of the ground state's edges is 3.65 eV before any shift.", "The remaining notes are on the crystal's structure and ground state.", "Learned potentials relaxed some other structures of this formula and put them higher, and DFT didn't calculate them, so one may still be lower."]}, "run_times": {"this_property": ["Our DFT code, r²SCAN single point (26 atoms, 45 k-points): 9 s on 4 vCPUs (AMD EPYC).", "Our DFT code, r²SCAN single point, 7 runs (26 atoms, 144 k-points): 8 to 10 s each on 16 vCPUs (AMD EPYC), summing to 63 s.", "Our DFT code, r²SCAN DFPT permittivity and Born charges with their ground state (26 atoms, 45 k-points, further k-points of its own for the field's response): 12 s on 16 vCPUs (AMD EPYC).", "The learned potential PET-OMAD, relaxation, and quasi-harmonic phonons in supercells (26-atom unit cell): 9.9 min on 4 vCPUs (AMD EPYC).", "Our DFT code, r²SCAN single point with band energies, 7 runs (26 atoms, 45 k-points, bands at 40 k-points): 6 to 11 s each on 16 vCPUs (AMD EPYC), summing to 53 s.", "Our DFT code, r²SCAN single point with band energies (26 atoms, 45 k-points, bands at 1 k-point): 11 s on 4 vCPUs (AMD EPYC).", "The learned potential PET-MAD, relaxation, and quasi-harmonic phonons in supercells (26-atom unit cell): 7.6 min on 4 vCPUs (Intel Xeon)."]}}